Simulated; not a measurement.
{"formula": "CdZnSe2", "space_group": "P-4m2", "property": "electric field gradients and quadrupole couplings", "method": {"name": "r²SCAN+rVV10", "program": "dft", "known_error": "In our tests on 74 crystals, 83 quadrupole couplings of various elements lay typically 10% from the measured ones, and within 25% four times in five, though small ones can be far off."}, "notes": ["The gradients are for atoms at rest. Vzz is the tensor's principal value of largest size. A coupling is the size of eQVzz/h, for the isotope's tabulated quadrupole moment Q (Stone, IAEA, INDC(NDS)-0833, 2021).", "The remaining notes are on the crystal's structure and ground state.", "The gap in r²SCAN+rVV10 is typically 20 to 30% too narrow, by our tests."], "structure": {"cell": {"a": 4.125, "c": 5.939}, "sites": [["Cd", "1a", 0, 0, 0], ["Zn", "1c", 0.5, 0.5, 0.5], ["Se", "2g", 0, 0.5, 0.2739]], "relaxed_in": "r²SCAN+rVV10", "starting_structure": "a calculated one from the Materials Project"}, "values": {"sites": {"Cd": {"Vzz_1e21_V_per_m2": -3.33, "asymmetry": 0.0}, "Zn": {"Vzz_1e21_V_per_m2": 1.23, "asymmetry": 0.0, "Vzz_axis": "along c", "isotope": "67Zn", "quadrupole_coupling_size_MHz": 3.64, "highest_NQR_line_MHz": 1.09}, "Se": {"Vzz_1e21_V_per_m2": -3.81, "asymmetry": 0.45}}}, "ground_state": {"method": "r²SCAN+rVV10", "program": "dft", "energy_above_hull_meV_per_atom": 14, "magnetic_order": "none"}, "notes_on_the_results": {"notes": ["The remaining notes are on the crystal's structure and ground state.", "Another structure of this formula, one built by analogy in space group I-42d, lies 10 meV per atom below the crystal."]}, "run_times": {"this_property": ["r²SCAN+rVV10 single point with electric field gradients (4 atoms, 392 k-points): 11 s on 4 vCPUs (Intel Xeon)."]}}